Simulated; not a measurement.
{"title": "On fluorinated wurtzite ZnO(10-10), with 11.9 F per nm², one Zn atom takes 2 acac in exchange for the surface's halide", "sort": "ligand exchange", "process": "A model of a step in thermal atomic layer etching. Materials and reagents are varied systematically, so this pair needn't be a known or workable etch.", "surface": "fluorinated wurtzite ZnO(10-10), with 11.9 F per nm². The reacting atom is one of the top Zn atoms, chosen for its bonds to F. It starts with 4 F and 1 O as neighbours, of which no F is terminal.", "notation": "Each energy is that of its equation's right side less the left, so it's negative where energy is released. What isn't in square brackets is a gas. acac is acetylacetonate.", "series": [{"series": "On fluorides and fluorinated surfaces, a metal atom takes 2 acac in exchange for the surface's halide", "what_changes": "the surface", "here": "fluorinated wurtzite ZnO(10-10), with 11.9 F per nm²"}, {"series": "On fluorinated wurtzite ZnO(10-10), with 11.9 F per nm², one Zn atom takes 2 of an anionic ligand in exchange for the surface's halide", "what_changes": "the ligand", "here": "acac"}, {"series": "On fluorinated wurtzite ZnO(10-10), with 11.9 F per nm², one Zn atom takes one acac after another", "what_changes": "their number", "here": 2}, {"series": "On fluorides and fluorinated surfaces, a metal atom takes as many acac as its valence", "what_changes": "the surface", "here": "fluorinated wurtzite ZnO(10-10), with 11.9 F per nm²"}], "method": {"slab": "The slab was cut from the bulk crystal, with 4 bilayers, of which the lowest 2 are held. Some of the top layer's O were each exchanged for two F, at places that were sought with the learned potential PET-MAD and ranked in r²SCAN+rVV10. That layer is an oxyfluoride, with about a quarter of the F below the surface. Its back has the same ending, which is held too. For this record DFT relaxed all but the 72 held atoms of the slab's 144 (Zn₆₄O₄₈F₃₂), in a periodic cell of 12.23 by 12.23 Å at 116° (1.34 nm²) that is 32.5 Å high.", "dft": "Plane-wave PAW DFT in our DFT code, with a cutoff of 570 eV (around which the plane waves fade out), the Γ point alone, Gaussian smearing of 0.02 eV and a dipole correction. Each gas is one molecule in a box, at the same cutoff. Structures were converged on r²SCAN+rVV10's own forces, to 0.03 eV/Å unless a doubt says otherwise, by our optimiser, in which a learned potential only chooses the next point. Each energy is then a single point with a search for lower electronic states, magnetic ones included. The values in HSE06-D3(BJ), rev-vdW-DF2, RPBE and ωB97M-V are such single points on r²SCAN+rVV10's structures, and not those methods' own minima or saddles. RPBE has no dispersion term, so can put a state that dispersion binds, as it does a large adsorbed molecule, far too high.", "search": "Each changed surface was searched with the potential PET-MAD-S 1.6, learned from r²SCAN without spin, with D3(BJ) added, in 240 to 624 relaxations from random starts, short hot dynamics, ligands placed anew and hops of anions. Only forms in which every ligand is whole and bonded to the reacting atom, and no other metal atom has moved by over 1.6 Å, were counted. Those counts include a deeper search, from new starts and with more moves of anions, for the surface with 2 acac on its Zn atom and 2 F fewer and the surface without its Zn atom and 2 F. The vacancy was also searched without the limit on moves, which gained 0.1 eV at most. More starts were then made from these states' forms and their relatives' (with other ligands, or more or fewer, on this slab or a like one), and most were first relaxed and ranked with a second learned potential. Such a start led DFT to the given form of [the surface with 1 acac on its Zn atom and 1 F fewer]. This record's counts and times leave out that ranking, and the starts that weren't kept. Molecules' shapes and spins were searched with the learned potential OrbMol-v2. DFT relaxed the lowest one or few of each, and its own lowest is given. A lower form may exist."}, "known_errors": ["This sort missed our check against the temperatures at which chlorosilanes and TiCl₄ begin to etch fluoride powders, which tests only an order. Over 17 cases, the energy of an atom's whole removal from one flat face in r²SCAN+rVV10 put 28 of 38 like pairs (74%) in the measured order, where the mark was 75% and chance gives 50%. Those cases rest on seven slabs, and no other ligand or sort of surface was tested.", "A search with twice the effort and another seed led DFT to a form of one of the changed surfaces over 0.1 eV lower in 11 of 46 repeated cases (by up to 1.33 eV). Those repeats were made without any deeper search. On halides, slabs with 1.5 to 2.1 times the atoms changed 12 cases' energies by 0.076 eV on average (2.1% of their mean size), and by at most 0.22. VASP, on the same structures and where it found the same total moments, changed 26 cases' energies by 0.035 eV on average (1.3% of their mean size), and by at most 0.18. A finer k-mesh changed 24 cases' energies by 0.007 eV on average (0.2% of their mean size), and by at most 0.08.", "With two or more ligands on the atom, one search alone can miss a far lower form. ", "Molecules and crystals passed our check of the changes between like cases, against measured or tabulated enthalpies, which include the vibrations that these energies lack. r²SCAN+rVV10's mean errors, with their shares of the enthalpies' mean size, were 0.17 eV (5%) for 19 sublimations of halides, 0.10 eV (9%) for 13 gaseous dimers and adducts, 0.31 eV (33%) for 9 gas reactions that each exchange two to four F for Cl (half of it from InF₃ alone) and 0.33 eV (35%) for 4 reactions that form gaseous acetylacetonates. In the first two groups its values mostly lie above the enthalpies. On r²SCAN+rVV10's structures the four shares were 4, 8, 50 and 52% in HSE06-D3(BJ); 11, 10, 39 and 46% in rev-vdW-DF2; 43, 42, 41 and 53% in RPBE; 4, 5, 35 and 24% in ωB97M-V.", "Energies are electronic ones, extrapolated to no smearing, with no zero-point, thermal or entropy terms and no spin–orbit coupling. They hold for this slab and coverage, and the slab's size wasn't varied for this case.", "These are differences between minima. No barrier was calculated, nor any decomposition of the ligands, and each gas is the one written molecule, though some would condense or form larger ones."], "doubts": ["Some of these results are doubtful; see the notes after them."], "values": [{"quantity": "energy to take up the last ligand from its acid", "definition": "[the surface with 1 acac on its Zn atom and 1 F fewer] + Hacac → [the surface with 2 acac on its Zn atom and 2 F fewer] + HF", "eV": {"r²SCAN+rVV10": -0.19, "HSE06-D3(BJ)": -0.1, "rev-vdW-DF2": 0.15, "RPBE": 1.6, "ωB97M-V": -0.21}, "agreement": "The 4 methods with dispersion disagree on the sign, and span 0.36 eV, or 189% of r²SCAN+rVV10's value. RPBE, without dispersion, has the opposite sign to r²SCAN+rVV10."}, {"quantity": "energy for the atom to leave with its ligands", "definition": "[the surface with 2 acac on its Zn atom and 2 F fewer] → [the surface without its Zn atom and 2 F] + Zn(acac)₂", "eV": {"r²SCAN+rVV10": 3.07, "HSE06-D3(BJ)": 2.64, "rev-vdW-DF2": 2.15, "RPBE": -1.11, "ωB97M-V": 3.05}, "agreement": "The 4 methods with dispersion agree on the sign, and span 0.92 eV, or 30% of r²SCAN+rVV10's value. RPBE, without dispersion, has the opposite sign to r²SCAN+rVV10."}, {"quantity": "energy for the atom to leave as its plain halide", "definition": "[the starting surface] → [the surface without its Zn atom and 2 F] + ZnF₂", "eV": {"r²SCAN+rVV10": 2.76, "HSE06-D3(BJ)": 2.6, "rev-vdW-DF2": 2.21, "RPBE": 1.41, "ωB97M-V": 2.68}, "agreement": "The 4 methods with dispersion agree on the sign, and span 0.55 eV, or 20% of r²SCAN+rVV10's value. RPBE, without dispersion, has the same sign as r²SCAN+rVV10."}, {"quantity": "energy of the whole removal from this site", "definition": "[the starting surface] + 2 Hacac → [the surface without its Zn atom and 2 F] + Zn(acac)₂ + 2 HF", "eV": {"r²SCAN+rVV10": 1.66, "HSE06-D3(BJ)": 1.49, "rev-vdW-DF2": 1.42, "RPBE": 0.88, "ωB97M-V": 1.51}, "agreement": "The 4 methods with dispersion agree on the sign, and span 0.24 eV, or 14% of r²SCAN+rVV10's value. RPBE, without dispersion, has the same sign as r²SCAN+rVV10."}, {"quantity": "energy to take up the last ligand from another reagent", "definition": "[the surface with 1 acac on its Zn atom and 1 F fewer] + Sn(acac)₂ → [the surface with 2 acac on its Zn atom and 2 F fewer] + SnF(acac)", "eV": {"r²SCAN+rVV10": -0.42, "HSE06-D3(BJ)": -0.33, "rev-vdW-DF2": -0.11, "RPBE": 1.03, "ωB97M-V": -0.36}, "agreement": "The 4 methods with dispersion agree on the sign, and span 0.31 eV, or 74% of r²SCAN+rVV10's value. RPBE, without dispersion, has the opposite sign to r²SCAN+rVV10."}, {"quantity": "energy of the whole removal from this site by that reagent", "definition": "[the starting surface] + 2 Sn(acac)₂ → [the surface without its Zn atom and 2 F] + Zn(acac)₂ + 2 SnF(acac)", "eV": {"r²SCAN+rVV10": 1.2, "HSE06-D3(BJ)": 1.04, "rev-vdW-DF2": 0.9, "RPBE": -0.25, "ωB97M-V": 1.22}, "agreement": "The 4 methods with dispersion agree on the sign, and span 0.32 eV, or 27% of r²SCAN+rVV10's value. RPBE, without dispersion, has the opposite sign to r²SCAN+rVV10."}], "notes": ["With 1 acac, 1 of the surface's own O has changed site. That state's energy includes this, on which the methods can differ much.", "With 2 acac, 1 of the surface's own F has gone to a new site, and that state's energy includes this, on which the methods can differ much.", "Around the vacancy, 1 of the surface's own O has changed site. That state's energy includes this, on which the methods can differ much."], "states": {"about": "All of these are r²SCAN+rVV10's, unless a key names another method. An atom's number is its place in the cell, and a bonded neighbour is any atom within about 1.3 times the sum of the covalent radii. A slab's gap and edges are those of the whole thin slab at its k-points, surface states and underside included, so they aren't the material's own. Where a molecule has no bound empty level, its LUMO is a state of its box. The dipole is the whole cell's, and is positive where its positive end is on top. Numbers differ from state to state. Positions are those of the reacting atom, its ligands and their bonded neighbours, or of the atoms around a vacancy, with the vacuum along +z.", "each": [{"state": "the starting surface", "formula": "Zn₆₄O₄₈F₃₂", "bonded_neighbours_Å": {"Zn131": "F139 1.92, F144 1.94, F122 2.08, F107 2.23, O117 2.01"}, "bonds_that_tie_it_to_the_surface_Å": {"Zn131": [1.92, 1.94, 2.01, 2.08, 2.23]}, "bader_charges_e": {"Zn131": 1.46}, "gap_eV": {"r²SCAN+rVV10": 1.79, "HSE06-D3(BJ)": 3.08}, "band_edges_from_the_vacuum_eV": {"r²SCAN+rVV10": {"highest_filled": -7.93, "lowest_empty": -6.14}, "HSE06-D3(BJ)": {"highest_filled": -8.88, "lowest_empty": -5.8}}, "dipole_e_Å": -0.04, "positions_Å": "F107 -1.09 4.79 15.83; O117 0.61 7.13 16.27; F122 1.87 4.48 16.88; Zn131 0.19 5.58 17.47; F139 -0.90 4.21 18.26; F144 0.99 6.71 18.82"}, {"state": "the surface with 1 acac on its Zn atom and 1 F fewer", "formula": "Zn₆₄C₅H₇O₅₀F₃₁", "other_starts_relaxed_by_dft_lie_higher_by_eV": [0.41, 0.41, 0.44, 0.49], "bonded_neighbours_Å": {"Zn131": "O117 1.93, O144 2.02, O150 2.02, F122 2.01, F107 2.08"}, "bonds_that_tie_it_to_the_surface_Å": {"Zn131": [1.93, 2.01, 2.08]}, "ligands'_bonds_to_metal_atoms_Å": ["acac: O144–Zn131 2.02, O144–Zn136 2.05, O150–Zn131 2.02, O150–Zn133 2.20"], "rise_from_its_starting_place_Å": -0.19, "bader_charges_e": {"Zn131": 1.42, "O144": -1.23, "O150": -1.24, "sum over the ligands": -0.6}, "gap_eV": {"r²SCAN+rVV10": 1.83, "HSE06-D3(BJ)": 3.09}, "dipole_e_Å": 1.04}, {"state": "the surface with 2 acac on its Zn atom and 2 F fewer", "formula": "Zn₆₄C₁₀H₁₄O₅₂F₃₀", "other_starts_relaxed_by_dft_lie_higher_by_eV": [0.29, 0.29, 0.29, 0.29], "bonded_neighbours_Å": {"Zn131": "O117 1.93, O163 1.95, O157 1.98, O149 2.12, F107 2.30"}, "bonds_that_tie_it_to_the_surface_Å": {"Zn131": [1.93, 2.3]}, "ligands'_bonds_to_metal_atoms_Å": ["acac: O143–Zn130 2.07, O143–Zn133 2.04, O149–Zn131 2.12, O149–Zn133 2.03", "acac: O157–Zn131 1.98, C160–Zn136 2.15, O163–Zn131 1.95"], "rise_from_its_starting_place_Å": 0.17, "bader_charges_e": {"Zn131": 1.39, "O143": -1.24, "O149": -1.25, "O157": -1.24, "O163": -1.23, "sum over the ligands": -1.16}, "gap_eV": {"r²SCAN+rVV10": 1.86, "HSE06-D3(BJ)": 3.09}, "band_edges_from_the_vacuum_eV": {"r²SCAN+rVV10": {"highest_filled": -5.86, "lowest_empty": -4.0}, "HSE06-D3(BJ)": {"highest_filled": -6.69, "lowest_empty": -3.59}}, "dipole_e_Å": 1.54, "positions_Å": "F107 -1.03 4.64 16.05; O117 0.55 7.19 16.25; Zn130 3.44 11.10 17.38; Zn131 -0.10 6.01 17.64; Zn133 1.88 8.24 17.44; Zn136 -1.49 2.29 17.64; O143 2.26 9.89 18.57; C144 1.61 10.27 19.62; C145 1.86 11.64 20.16; C146 0.66 9.49 20.28; C147 0.18 8.24 19.90; C148 -0.93 7.63 20.69; O149 0.61 7.58 18.89; H150 1.49 11.74 21.17; H151 1.34 12.37 19.52; H152 2.93 11.87 20.11; H153 0.20 9.94 21.14; H154 -1.07 8.14 21.65; H155 -0.74 6.57 20.86; H156 -1.86 7.72 20.12; O157 -1.84 5.71 18.54; C158 -2.11 4.68 19.23; C159 -3.38 4.67 20.01; C160 -1.24 3.56 19.36; C161 0.19 3.67 19.25; C162 1.03 2.67 19.99; O163 0.79 4.58 18.62; H164 -3.98 5.56 19.78; H165 -3.15 4.65 21.07; H166 -3.96 3.78 19.78; H167 -1.58 2.81 20.07; H168 1.24 3.08 20.98; H169 1.97 2.51 19.47; H170 0.50 1.73 20.11"}, {"state": "Hacac", "formula": "C₅H₈O₂", "bonded_neighbours_Å": {"H1": "O8 1.03"}, "bader_charges_e": {"H1": 0.65, "O8": -1.2}}, {"state": "HF", "formula": "HF", "bonded_neighbours_Å": {"H1": "F2 0.92"}, "bader_charges_e": {"H1": 0.72, "F2": -0.72}}, {"state": "the surface without its Zn atom and 2 F", "formula": "Zn₆₃O₄₈F₃₀", "other_starts_relaxed_by_dft_lie_higher_by_eV": [0.12, 0.54, 0.57], "bonded_neighbours_Å": {"F141": "Zn113 2.04, Zn101 2.05, Zn132 2.16", "F122": "Zn110 1.92, Zn115 1.98", "Zn113": "O126 1.84, O97 1.94, F124 1.99, F141 2.04", "Zn112": "O127 1.84, O95 1.94, F124 1.99, F106 2.04", "Zn101": "O99 1.93, O79 1.94, O76 1.96, F141 2.05", "Zn135": "O128 1.86, O120 1.96, F139 1.93, F106 2.23", "Zn91": "O78 1.94, O96 1.94, O76 1.95, F106 2.04", "O117": "Zn90 1.93, Zn109 1.94, Zn132 1.97, Zn130 2.05"}, "gap_eV": {"r²SCAN+rVV10": 1.8, "HSE06-D3(BJ)": 3.09}, "dipole_e_Å": 0.03, "positions_Å": "Zn91 -0.54 4.08 14.19; Zn101 1.22 6.85 14.25; Zn112 -2.98 5.39 16.13; Zn113 -1.09 8.41 16.19; O117 2.30 10.07 16.04; F122 2.46 4.15 17.10; Zn135 -1.55 2.36 17.23; F141 0.70 7.43 16.14"}, {"state": "Zn(acac)₂", "formula": "ZnC₁₀H₁₄O₄", "bonded_neighbours_Å": {"Zn1": "O16 1.93, O8 1.93, O22 1.93, O2 1.93"}, "bader_charges_e": {"Zn1": 1.39, "O2": -1.23, "O8": -1.23, "O16": -1.23, "O22": -1.23}, "homo_lumo_gap_eV": {"r²SCAN+rVV10": 3.7, "HSE06-D3(BJ)": 4.59}, "positions_Å": "Zn1 9.70 10.37 11.34; O2 8.14 11.07 12.24; C3 8.20 11.60 13.40; C4 6.89 12.09 13.95; C5 9.37 11.75 14.17; C6 10.66 11.35 13.80; C7 11.80 11.60 14.76; O8 10.99 10.79 12.71; H9 6.99 12.54 14.93; H10 6.20 11.25 13.99; H11 6.47 12.81 13.25; H12 9.25 12.23 15.13; H13 11.48 12.09 15.67; H14 12.55 12.22 14.26; H15 12.27 10.65 15.00; O16 9.61 8.52 10.81; C17 9.77 8.15 9.61; C18 9.66 6.67 9.37; C19 10.02 8.99 8.52; C20 10.15 10.39 8.56; C21 10.43 11.14 7.29; O22 10.05 11.12 9.60; H23 9.80 6.39 8.33; H24 8.68 6.33 9.71; H25 10.41 6.16 9.99; H26 10.13 8.52 7.55; H27 11.36 11.70 7.40; H28 9.64 11.87 7.12; H29 10.50 10.48 6.42"}, {"state": "ZnF₂", "formula": "ZnF₂", "bonded_neighbours_Å": {"Zn1": "F3 1.71, F2 1.71"}, "bader_charges_e": {"Zn1": 1.36, "F3": -0.68}}, {"state": "Sn(acac)₂", "formula": "SnC₁₀H₁₄O₄", "bonded_neighbours_Å": {"Sn1": "O8 2.15, O22 2.15, O2 2.26, O16 2.26"}, "bader_charges_e": {"Sn1": 1.45, "O22": -1.25}}, {"state": "SnF(acac)", "formula": "SnC₅H₇O₂F", "bonded_neighbours_Å": {"Sn1": "F2 1.96, O9 2.13, O3 2.13"}, "bader_charges_e": {"Sn1": 1.44, "F2": -0.76, "O9": -1.25}}]}, "notes_on_the_results": {"doubts": ["In the surface with 2 acac on its Zn atom and 2 F fewer the ligands come within 2.8 Å of their periodic images, so its energy is that of a crowded layer."]}, "run_times": ["r²SCAN+rVV10 relaxation in our DFT code, with the learned potential PET-MAD choosing the steps, 18 runs (141 to 170 atoms): 41 to 250 s each on 16 vCPUs (AMD EPYC, AMD EPYC 9755, Intel Xeon, Intel Xeon 6975P-C).", "r²SCAN+rVV10 single point in our DFT code, with a search for lower electronic states, 18 runs (141 to 170 atoms): 67 to 225 s each on 16 vCPUs (AMD EPYC, AMD EPYC 9755, Intel Xeon 6975P-C).", "search for low forms with the learned potential PET-MAD and D3(BJ), 8 runs (141 to 170 atoms): 1,635 to 4,986 s each on 16 vCPUs (AMD EPYC, Intel Xeon).", "search for low forms with the learned potential PET-MAD and D3(BJ) (144 atoms): 1,918 s on 32 vCPUs (AMD EPYC).", "rev-vdW-DF2 single point in our DFT code, with a search for lower electronic states, 5 runs (141 to 170 atoms): 48 to 154 s each on 16 vCPUs (AMD EPYC, AMD EPYC 9755, Intel Xeon 6975P-C).", "RPBE single point in our DFT code, with a search for lower electronic states, 5 runs (141 to 170 atoms): 33 to 127 s each on 16 vCPUs (AMD EPYC, AMD EPYC 9755, AMD EPYC 9R45, Intel Xeon).", "HSE06-D3(BJ) single point in our DFT code, with a search for lower electronic states (144 atoms): 15 s on one H200.", "ωB97M-V single point in our DFT code, with a search for lower electronic states (144 atoms): 29 s on one H200.", "HSE06-D3(BJ) single point in our DFT code, with a search for lower electronic states (157 atoms): 19 s on one H100.", "ωB97M-V single point in our DFT code, with a search for lower electronic states (157 atoms): 38 s on one H100.", "HSE06-D3(BJ) single point in our DFT code, with a search for lower electronic states, 3 runs (141 to 170 atoms): 345 to 509 s each on 16 vCPUs (AMD EPYC, Intel Xeon).", "ωB97M-V single point in our DFT code, with a search for lower electronic states, 3 runs (141 to 170 atoms): 937 to 1,305 s each on 16 vCPUs (AMD EPYC).", "search for a molecule's low forms with the learned potential OrbMol-v2, 6 runs (2 to 29 atoms): 10 to 932 s each on 8 vCPUs (AMD EPYC).", "r²SCAN+rVV10 relaxation of a molecule in our DFT code, with the learned potential OrbMol-v2 choosing the steps, 6 runs (2 to 29 atoms): 12 to 823 s each on 16 vCPUs (AMD EPYC).", "r²SCAN+rVV10 single point of a molecule in our DFT code, with a search for lower electronic states, 4 runs (2 to 16 atoms): 30 to 53 s each on 8 vCPUs (AMD EPYC).", "rev-vdW-DF2 single point of a molecule in our DFT code, with a search for lower electronic states, 4 runs (2 to 16 atoms): 16 to 34 s each on 8 vCPUs (AMD EPYC).", "RPBE single point of a molecule in our DFT code, with a search for lower electronic states, 4 runs (2 to 16 atoms): 9 to 20 s each on 8 vCPUs (AMD EPYC).", "HSE06-D3(BJ) single point of a molecule in our DFT code, with a search for lower electronic states, 4 runs (15 to 29 atoms): 13 to 19 s each on one H200.", "ωB97M-V single point of a molecule in our DFT code, with a search for lower electronic states, 4 runs (15 to 29 atoms): 21 to 29 s each on one H200.", "HSE06-D3(BJ) single point of a molecule in our DFT code, with a search for lower electronic states, 2 runs (2 to 3 atoms): 19 to 22 s each on 8 vCPUs (AMD EPYC).", "ωB97M-V single point of a molecule in our DFT code, with a search for lower electronic states, 2 runs (2 to 3 atoms): 60 to 66 s each on 8 vCPUs (AMD EPYC).", "r²SCAN+rVV10 single point of a molecule in our DFT code, with a search for lower electronic states, 2 runs (29 atoms): 42 to 47 s each on 16 vCPUs (AMD EPYC).", "rev-vdW-DF2 single point of a molecule in our DFT code, with a search for lower electronic states, 2 runs (29 atoms): 32 to 34 s each on 16 vCPUs (AMD EPYC).", "RPBE single point of a molecule in our DFT code, with a search for lower electronic states, 2 runs (29 atoms): 17 s each on 16 vCPUs (AMD EPYC)."]}